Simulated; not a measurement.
{"formula": "SrAgGe2O6", "space_group": "C2/c", "property": "altermagnetism and spin splitting", "method": {"name": "r²SCAN", "program": "dft", "known_error": "Its classing of a given order agreed with a second analysis for all 137 antiferromagnets in our tests, so it is as sure as the calculated order and structure."}, "notes": ["The remaining notes are on the crystal's structure and ground state.", "r²SCAN can choose the wrong magnetic order, or give one to a crystal that really has none."], "caution": "The crystal's structure or ground state is in some doubt; see the notes after the results.", "values": {"is_altermagnet": false, "largest_spin_moment_within_a_sphere_μB": 0.41}, "structure": {"cell": {"a": 11.08, "b": 10.183, "c": 5.785, "beta": 110.58}, "sites": [["Ag", "4e", 0, 0.2261, 0.25], ["Sr", "4e", 0, 0.6108, 0.25], ["Ge", "8f", 0.2085, 0.0815, 0.6715], ["O", "8f", 0.1245, 0.2293, 0.6195], ["O", "8f", 0.1256, 0.4113, 0.1928], ["O", "8f", 0.1499, 0.0164, 0.3655]], "relaxed_in": "r²SCAN", "starting_structure": "a calculated one from the Alexandria database"}, "ground_state": {"method": "r²SCAN", "program": "dft", "energy_above_hull_meV_per_atom": 94, "magnetic_order": "antiferromagnetic"}, "notes_on_the_results": {"notes": ["In the calculated order, spins are parallel out to 5.29 Å, and opposed in all of the Ag–Ag pairs at 5.44 Å and in none at 5.79 Å. The real crystal's pattern can be another.", "It isn't an altermagnet, since a translation takes one spin's atoms to the other's, which makes the two spins' bands the same at every k-point. None of the orders that were searched is one.", "The remaining notes are on the crystal's structure and ground state.", "Without a U, the gap in r²SCAN of a compound with moments on an open d shell can be several times too narrow."]}}